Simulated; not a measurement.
{"material": "amorphous Hf₆₃Zr₃₇ oxide", "nominal_atomic_percent": {"Hf": 21.0, "O": 66.67, "Zr": 12.33}, "how_its_cells_were_made": "The learned potential PET-MAD-S 1.6 cooled 6 melts of about 100 atoms (starting temperature 4200 to 4400 K) at 93 to 98 K/ps, with its pressure corrected to DFT's, to 45% of their starting temperature, and then to 300 K in a few ps. VASP, in r²SCAN+rVV10 without spin, then relaxed each glass's atoms and volume at 0 K. Springs kept the hot anions from pairing. So fast a quench leaves more disorder than a real glass has, and the composition may really crystallise or unmix.", "cell": "Number 3 of 6. One cell's values scatter about the glass's.", "atoms_in_the_cell": {"Hf": 21, "O": 66, "Zr": 12}, "structure": {"method": "A learned potential's quench, last relaxed in r²SCAN+rVV10 by our DFT code.", "cubic_cell_side_angstrom": 10.75, "positions_angstrom": {"Hf": [[3.76, 7.72, 9.48], [8.45, 7.86, 8.45], [0.84, 2.91, 7.39], [10.56, 7.83, 5.12], [1.94, 7.55, 2.02], [0.66, 8.18, 9.97], [3.13, 1.26, 5.42], [2.88, 0.8, 9.05], [3.96, 1.96, 1.35], [5.22, 9.55, 2.98], [7.33, 4.6, 7.48], [6.34, 10.08, 0.01], [8.69, 3.03, 10.37], [0.39, 10.11, 7.33], [5.35, 9.72, 7.54], [0.54, 5.2, 9.49], [8.87, 3.69, 4.72], [0.06, 0.96, 4.65], [1.03, 3.11, 1.17], [4.61, 6.45, 3.54], [9.48, 5.58, 1.72]], "O": [[5.97, 8.5, 1.31], [0.93, 6.14, 5.09], [6.95, 10.71, 3.37], [2.05, 4.13, 10.45], [7.76, 4.84, 0.61], [3.54, 5.22, 7.79], [8.94, 1.13, 9.52], [9.73, 10.58, 3.25], [7.37, 2.31, 1.01], [0.74, 1.14, 8.72], [5.9, 7.9, 4.22], [3.89, 8.04, 7.5], [3.73, 0.22, 7.24], [5.47, 3.79, 7.95], [8.56, 5.33, 5.95], [10.24, 3.52, 8.8], [0.29, 4.56, 2.75], [3.42, 5.96, 5.21], [4.48, 0.05, 4.45], [9.91, 9.4, 8.94], [7.65, 2.78, 6.15], [6.56, 0.24, 6.36], [4.8, 2.37, 5.76], [4.3, 1.81, 10.02], [9.53, 0.55, 6.74], [4.85, 3.7, 0.73], [4.89, 0.08, 1.36], [8.75, 7.85, 4.02], [8.22, 10.3, 1.0], [1.91, 1.36, 0.38], [10.07, 1.85, 0.92], [10.06, 6.81, 9.22], [8.58, 7.28, 1.2], [2.59, 8.28, 0.32], [2.76, 2.68, 8.21], [7.43, 2.62, 3.64], [9.81, 2.29, 3.44], [5.79, 5.96, 1.98], [4.91, 6.2, 10.04], [4.58, 9.62, 9.52], [2.81, 5.86, 2.63], [2.53, 3.38, 5.49], [6.66, 0.02, 8.82], [6.09, 5.7, 6.25], [0.95, 8.12, 6.96], [1.36, 1.01, 6.42], [2.53, 3.14, 2.43], [1.72, 9.72, 9.07], [5.26, 4.58, 4.03], [6.76, 8.29, 7.11], [8.29, 4.95, 3.19], [7.11, 8.38, 9.87], [10.57, 3.01, 5.64], [10.21, 4.3, 0.33], [0.3, 9.75, 5.29], [9.11, 7.84, 6.54], [1.04, 4.96, 7.52], [0.05, 9.37, 0.77], [0.31, 8.01, 3.07], [7.62, 3.04, 8.74], [7.61, 6.03, 8.83], [1.97, 6.79, 9.09], [0.57, 6.59, 0.71], [1.83, 1.02, 3.89], [5.14, 2.23, 2.89], [3.58, 8.3, 3.01]], "Zr": [[6.69, 6.66, 0.27], [4.5, 4.36, 6.14], [1.88, 4.62, 3.99], [9.29, 8.91, 2.25], [6.3, 3.92, 2.26], [7.89, 1.23, 7.68], [7.39, 7.18, 5.49], [4.09, 3.93, 9.42], [10.58, 0.36, 10.38], [6.18, 1.39, 4.7], [8.41, 1.2, 2.38], [2.26, 6.55, 6.88]]}}, "density": {"method": "The volume that VASP's r²SCAN+rVV10 gave after the learned potential's quench.", "known_error": "It was 4% from the measured density (root mean square) in 45 oxide glasses and dense films.", "g_per_cm3": 7.88}, "thermal_conductivity": {"method": "Calculated by the harmonic theory of Allen and Feldman, in r²SCAN+rVV10 without spin, by our plane-wave PAW DFT code. That relaxed the cell's atoms again at its volume, to 0.003 eV/Å, and found its force constants by perturbation theory, at 500 eV and Γ. They were interpolated to 4×4×4 wavevectors, with the long-ranged forces of the Born charges. A mode's diffusivity sums its couplings to the others by the heat flux, and we gave that sum's delta function a Gaussian's standard deviation of 1.1 meV, which is four spacings of the lower half of the modes. The modes have Bose–Einstein statistics, and the structure is frozen at every temperature. Anharmonicity, the long free paths of sound waves, any electrons' heat and a film's interfaces are left out.", "known_error": "It usually reads low, and it failed its check on films. For about 55 bulk oxide glasses at room temperature, it gave a median 0.8 of the measured value, and 0.65 to 1.1 for eight in ten. About a quarter of those were measured as diffusivities, which we multiplied by our own heat capacities. For 19 oxide and nitride films the median was 0.8 too, but that range was 0.5 to 1.6, and it predicted the changes between one laboratory's films no better than assuming none. In–Zn and In–Ga–Zn oxides read 0.45 to 0.75, and no oxide of Hf or Zr could be checked. Other temperatures are nearly unchecked, and the cold values can be much lower still, as Si₃N₄'s was at 100 K.", "at_300_k_w_per_m_k": 0.88, "along_x_y_and_z_at_300_k_w_per_m_k": [0.872, 0.894, 0.875], "by_temperature_w_per_m_k": {"100 K": 0.417, "150 K": 0.59, "200 K": 0.72, "250 K": 0.814, "300 K": 0.88, "400 K": 0.963, "500 K": 1.01, "600 K": 1.04}}, "dielectric_response": {"method": "Perturbation theory in r²SCAN+rVV10 by our DFT code, on a shifted 2×2×2 mesh, with the ions' part from the harmonic modes at Γ. One soft mode can dominate that part in a cell.", "known_error": "These weren't themselves checked against measurements. In 356 oxide cells both constants were a median 2% above those of a method in VASP, whose static constant erred by about 25% against measured oxides. That one was 1.6 to 1.8 times too high for five of nine films with much La or Zr, and only 0.4 to 0.6 of the four highest measured constants, those of Nb₂O₅, SrTa₂O₆, LaLuO₃ and a bismuth borate.", "electronic_dielectric_constant": 4.45, "static_dielectric_constant": 19.4, "mean_born_charges_e": {"Hf": 4.95, "O": -2.52, "Zr": 5.21}}, "run_times": ["r²SCAN+rVV10 relaxation, perturbation theory with a field and Allen–Feldman sums in our DFT code (99 atoms): 745 s on 16 vCPUs (AMD EPYC)."]}